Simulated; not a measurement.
{"formula": "NiPt6Cu", "space_group": "P4/mmm", "property": "magnetic ground state among collinear orders", "method": {"name": "r²SCAN", "program": "dft", "known_error": "On metals of V to Ni other than oxides and halides in our tests, it told rightly whether a magnet has a net moment or is an antiferromagnet in 82 of 96, made strong magnets' net moments 14% too large on average, and gave moments to 13 of 22 that have no magnetic order. Its competing phases and elements may have used any of our builds. Put on one zero, their energies agreed within 0.13 meV per atom in nine of ten, but about one magnetic run in fifty ended in another state."}, "notes": ["The moments are spins alone, and a site's is that within a sphere whose radius is about 0.4 of its atom's shortest bond.", "The values with spin–orbit coupling rest on a further run, with no atom moved and the spins started along c. All the others leave it out.", "Plain r²SCAN's moments in the antiferromagnetic metals that we tested were about right where the measured ones are large, but 1 to 2 μB too high where those are about 2 μB or less. Plain r²SCAN also gives moments, small or large, to many metals that have no magnetic order."], "caution": "Some of these results are doubtful; see the notes after them.", "structure": {"cell": {"a": 3.865, "c": 7.697}, "sites": [["Ni", "1a", 0, 0, 0], ["Pt", "1c", 0.5, 0.5, 0], ["Pt", "1d", 0.5, 0.5, 0.5], ["Pt", "4i", 0, 0.5, 0.248], ["Cu", "1b", 0, 0, 0.5]], "relaxed_in": "r²SCAN", "starting_structure": "a calculated one from the Alexandria database"}, "values": {"magnetic_order": "antiferromagnetic", "kind_of_order_is_decided_in_this_method": true, "net_moment_μB_per_formula_unit": 0.0, "site_moments_μB": {"Ni": [1.08, -1.08]}, "with_spin_orbit": {"sizes_of_spin_moments_μB": {"Ni": 1.03}}, "without_it_on_the_same_k_points": {"sizes_of_spin_moments_μB": {"Ni": 1.08}}, "list_of_orders": [{"order": "the ground state's order (spins opposed in all of the Ni–Ni pairs at 3.86 Å and all at 7.70 Å)", "energy_meV_per_magnetic_atom": -39}, {"order": "spins opposed in all of the Ni–Ni pairs at 3.86 Å and none at 7.70 Å", "energy_meV_per_magnetic_atom": -37}, {"order": "spins opposed in half of the Ni–Ni pairs at 3.86 Å and none at 7.70 Å", "energy_meV_per_magnetic_atom": -0.3}, {"order": "parallel spins", "energy_meV_per_magnetic_atom": 0}]}, "ground_state": {"method": "r²SCAN", "program": "dft", "energy_above_hull_meV_per_atom": 8}, "notes_on_the_results": {"notes": ["By their coarse meshes of k-points, the list's energies can be several meV off.", "Spins are opposed in all of the Ni–Ni pairs at 3.86 Å and in none at 5.47 Å. The spins form alternating (111) layers, 2.6 Å apart.", "This is the lowest state found from seven collinear starts. The list's distances and energies, per Ni, are from rougher runs with fewer k-points, on the structure relaxed from parallel spins. With the full k-points, and relaxed only where that promised a gain, this state lies 42 meV per Ni below parallel spins. Relaxing this order promised next to no gain, so its structure is the one to which the parallel start relaxed. The list leaves out further states, from +1.0 up."]}}